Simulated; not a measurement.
{"property": "binding energies and charge levels of a defect pair", "host": "zircon, ZrSiO₄", "formula": "ZrSiO4", "space_group": "I4_1/amd", "defect": "F on a site of O next to N on a site of O", "symbol": "F_O–N_O", "method": "The defects' values and the gaps are calculated by DFT, and not measured. The main ones are the hybrid HSE06's, with PBE0's and r²SCAN's beside them where those were obtained. The program is the DFT code, a plane-wave PAW code, at 420 eV, with one mean-value k-point in each supercell. In every functional the cell is held at r²SCAN's lattice, and the host's sites and the distances between them are r²SCAN's. At each charge r²SCAN relaxed many starts in the small cell (sites, bonds made or broken, spins and random moves), and the best of those in the main cell. HSE06 then relaxed the best few at the charges that might be stable, with further starts where a carrier might settle on one atom. PBE0, whose gap is wider, relaxed HSE06's lowest states again. Charged cells have Kumagai and Oba's correction (Phys. Rev. B 89, 195205), by our own code, with the static permittivity. Band edges are the perfect crystal's in the same functional, a hybrid's from a coarse mesh plus r²SCAN's change to a fine one, and they aren't shifted to the measured gap. As a check of the size, r²SCAN's lowest structures were relaxed again in the large cell. There is no spin–orbit coupling, dispersion term or vibrational energy. Each run's spin is collinear and fixed. Open shells with no net spin were tried only on dangling bonds in a covalent crystal, or where some moments had turned over by themselves. Holes on separate anions were mostly tried only with parallel spins, so their net spin is undecided.", "known_error": "Against 60 measured levels of pairs, most of them in Si and none a deep one in an oxide, this method's HSE06 missed by 0.09 eV on average and by at most 0.42, so close levels or spins may be in the wrong order, and 14 of the 60 came out metastable or at or beyond a band's edge. Against 18 measured binding energies HSE06 missed by 0.21 eV on average and by at most 0.74, nearly always binding too strongly. Other functionals' values weren't checked against measurements. Levels in wide-gap oxides and nitrides are probably less sure, since they move with the share of exact exchange. The large cell moved about 95% of r²SCAN's levels and bindings by 0.09 eV or less, though it tends to move a layered host's further. Searching 61 defects again, with three times the random moves, found a lower state in HSE06 for 5 of them, by 0.2 to 0.5 eV, and at 7 of 183 stable charges.", "definitions": "The two parts are nearest neighbours of their kinds of site, and an interstitial lies beside its partner or on an atom beside it. A binding energy is the separate parts' energy less the pair's, so it's positive where they attract. At a fixed charge the parts share it in the cheapest way that their counted states allow, which may leave a hole (h⁺) or an electron (e⁻) to the crystal. At a given Fermi level each has its own stable charge, and electrons come and go at that level. A neutral defect is the lowest of its neutral state and its charged ones with their carriers given to the crystal, at the band's edge or self-trapped. Each charge has the lowest sites, shape and spin that were found for it, so a level may join states on unlike sites. Levels are thermodynamic. Stable charges, structures and unlabelled values are HSE06's. A level at or just beyond an edge is of a localised state, and may lie inside the real gap, above all where HSE06's is too narrow. Another functional's values are for the same charges, from its own valence band, and may lie outside its own gap. They're left out where no such state was obtained in it, or its lowest isn't counted. A state isn't counted if a carrier has over 30% of its weight spread on the far half of the atoms, so shallow, hydrogen-like levels are missing, and such a donor or acceptor shows as charged across the gap. Nor is one in which the host breaks down at an extreme charge, by joining its anions with more holes than the parts bring or by further atoms leaving their sites, though most that have a milder charge's shape do count, as do most pairs with v_O at +2. Such states weren't searched in full. A state's energy is its cell's less the perfect cell's, with its electrons exchanged at the valence band's top and no reservoir for its atoms. Its nearest atoms are in Å from its middle. An atom's moment is the spin in its share of the cell, which can be a neighbour's dangling bond's. A small v is a vacancy.", "notes_with_values_in_HSE06_unless_they_name_another_method": ["Some of these results are doubtful; see the notes after them."], "band_gap_eV": {"HSE06": 6.45, "PBE0": 7.23, "r2SCAN": 5.24}, "binding_energies": {"at_fixed_charge": [{"reaction": "F_O(+1) + N_O(+4) → F_O–N_O(+5)", "binding_eV": {"HSE06": -0.74, "PBE0": -0.74, "r2SCAN": -0.82, "r2SCAN_in_the_large_cell": -0.74}}, {"reaction": "F_O(+1) + N_O(+1) → F_O–N_O(+2)", "binding_eV": {"HSE06": -0.11, "PBE0": -0.11, "r2SCAN": -0.24, "r2SCAN_in_the_large_cell": -0.23}}, {"reaction": "F_O(+1) + N_O(0) → F_O–N_O(+1)", "binding_eV": {"HSE06": 0.22, "PBE0": 0.22, "r2SCAN": 0.21, "r2SCAN_in_the_large_cell": 0.2}}, {"reaction": "F_O(+1) + N_O(-1) → F_O–N_O(0)", "binding_eV": {"HSE06": 0.61, "PBE0": 0.61, "r2SCAN": 0.61, "r2SCAN_in_the_large_cell": 0.61}}, {"reaction": "F_O(-1) + N_O(-1) → F_O–N_O(-2)", "binding_eV": {"HSE06": -0.19, "PBE0": -0.19, "r2SCAN": -0.18, "r2SCAN_in_the_large_cell": -0.16}}], "by_fermi_level_in_HSE06": [{"fermi_level": "the valence band's top", "reaction": "F_O(+1) + N_O(+5) + e⁻ → F_O–N_O(+5)", "doubt": "Undecided, since in HSE06 it would move by +0.5 eV with the rearranged states that aren't counted.", "binding_eV": {"HSE06": -1.54}}, {"fermi_level": "mid-gap", "reaction": "F_O(+1) + N_O(-1) → F_O–N_O(0)", "binding_eV": {"HSE06": 0.61}}, {"fermi_level": "the host's own trapped electron's", "reaction": "F_O(-1) + N_O(-1) → F_O–N_O(-2)", "binding_eV": {"HSE06": -0.19}}], "between_neutral_defects_in_HSE06": {"binding_eV": {"HSE06": 3.91}, "with_their_carriers_in_the_crystal": []}, "further_apart_in_r2SCAN": {"charge": 0, "about": "Some pairings beyond nearest neighbours, on the nearest pair's kinds of site, each relaxed once at its spin, with no search. A negative energy means that it's bound more strongly.", "pairings": [{"sites_apart_Å": 3.38, "energy_above_the_nearest_pair_eV": {"r2SCAN": 0.36}}, {"sites_apart_Å": 4.06, "energy_above_the_nearest_pair_eV": {"r2SCAN": 0.21}}, {"sites_apart_Å": 4.16, "energy_above_the_nearest_pair_eV": {"r2SCAN": 0.38}}, {"sites_apart_Å": 4.21, "energy_above_the_nearest_pair_eV": {"r2SCAN": 0.17}}, {"sites_apart_Å": 4.55, "energy_above_the_nearest_pair_eV": {"r2SCAN": 0.37}}, {"sites_apart_Å": 4.55, "energy_above_the_nearest_pair_eV": {"r2SCAN": 0.38}}, {"sites_apart_Å": 4.92, "energy_above_the_nearest_pair_eV": {"r2SCAN": 0.34}}, {"sites_apart_Å": 4.93, "energy_above_the_nearest_pair_eV": {"r2SCAN": 0.33}}]}}, "stable_charges_in_HSE06": [5, 2, 1, 0, -2], "charge_transition_levels": [{"transition": "(+5/+2)", "above_valence_band_eV": {"HSE06": 0.89, "PBE0": 1.28, "r2SCAN": -0.01, "r2SCAN_in_the_large_cell": -0.02}, "below_conduction_band_in_HSE06_eV": 5.56}, {"transition": "(+2/+1)", "above_valence_band_eV": {"HSE06": 1.14, "PBE0": 1.51, "r2SCAN": 0.11, "r2SCAN_in_the_large_cell": 0.13}, "below_conduction_band_in_HSE06_eV": 5.31}, {"transition": "(+1/0)", "above_valence_band_eV": {"HSE06": 2.08, "PBE0": 2.48, "r2SCAN": 1.3, "r2SCAN_in_the_large_cell": 1.29}, "below_conduction_band_in_HSE06_eV": 4.37}, {"transition": "(0/-2)", "above_valence_band_eV": {"HSE06": 5.81, "PBE0": 6.21, "r2SCAN": 5.0, "r2SCAN_in_the_large_cell": 4.99}, "below_conduction_band_in_HSE06_eV": 0.64}], "levels_of_metastable_charges_between": [{"transition": "(+5/+4)", "above_valence_band_eV": {"HSE06": 1.31, "r2SCAN": 0.28}, "below_conduction_band_in_HSE06_eV": 5.14}, {"transition": "(+4/+3)", "above_valence_band_eV": {"HSE06": 0.55, "r2SCAN": -0.35}, "below_conduction_band_in_HSE06_eV": 5.9}, {"transition": "(+3/+2)", "above_valence_band_eV": {"HSE06": 0.83, "r2SCAN": 0.04}, "below_conduction_band_in_HSE06_eV": 5.62}, {"transition": "(0/-1)", "above_valence_band_eV": {"HSE06": 6.06, "r2SCAN": 5.25}, "below_conduction_band_in_HSE06_eV": 0.39}, {"transition": "(-1/-2)", "above_valence_band_eV": {"HSE06": 5.57, "r2SCAN": 4.76}, "below_conduction_band_in_HSE06_eV": 0.89}], "parts_alone": {"F_O": {"stable_charges_in_HSE06": [1, -1], "charge_transition_levels": [{"transition": "(+1/-1)", "above_valence_band_eV": {"HSE06": 5.41, "PBE0": 5.81, "r2SCAN": 4.61, "r2SCAN_in_the_large_cell": 4.61}, "below_conduction_band_in_HSE06_eV": 1.04}], "levels_of_metastable_charges_between": [{"transition": "(+1/0)", "above_valence_band_eV": {"HSE06": 5.78, "PBE0": 6.17, "r2SCAN": 4.99, "r2SCAN_in_the_large_cell": 4.99}, "below_conduction_band_in_HSE06_eV": 0.68}, {"transition": "(0/-1)", "above_valence_band_eV": {"HSE06": 5.05, "PBE0": 5.45, "r2SCAN": 4.23, "r2SCAN_in_the_large_cell": 4.23}, "below_conduction_band_in_HSE06_eV": 1.4}]}, "N_O": {"stable_charges_in_HSE06": [5, 4, 2, 1, 0, -1], "charge_transition_levels": [{"transition": "(+5/+4)", "above_valence_band_eV": {"HSE06": 0.81, "PBE0": 1.18, "r2SCAN": -0.11, "r2SCAN_in_the_large_cell": 0.06}, "below_conduction_band_in_HSE06_eV": 5.65}, {"transition": "(+4/+2)", "above_valence_band_eV": {"HSE06": 1.07, "PBE0": 1.46, "r2SCAN": 0.14, "r2SCAN_in_the_large_cell": 0.1}, "below_conduction_band_in_HSE06_eV": 5.38}, {"transition": "(+2/+1)", "above_valence_band_eV": {"HSE06": 1.16, "PBE0": 1.56, "r2SCAN": 0.26, "r2SCAN_in_the_large_cell": 0.26}, "below_conduction_band_in_HSE06_eV": 5.29}, {"transition": "(+1/0)", "above_valence_band_eV": {"HSE06": 1.46, "PBE0": 1.84, "r2SCAN": 0.57, "r2SCAN_in_the_large_cell": 0.56}, "below_conduction_band_in_HSE06_eV": 4.99}, {"transition": "(0/-1)", "above_valence_band_eV": {"HSE06": 2.47, "PBE0": 2.87, "r2SCAN": 1.69, "r2SCAN_in_the_large_cell": 1.69}, "below_conduction_band_in_HSE06_eV": 3.98}], "levels_of_metastable_charges_between": [{"transition": "(+4/+3)", "above_valence_band_eV": {"HSE06": 1.41, "PBE0": 1.79, "r2SCAN": 0.41, "r2SCAN_in_the_large_cell": 0.34}, "below_conduction_band_in_HSE06_eV": 5.04}, {"transition": "(+3/+2)", "above_valence_band_eV": {"HSE06": 0.74, "PBE0": 1.13, "r2SCAN": -0.13, "r2SCAN_in_the_large_cell": -0.13}, "below_conduction_band_in_HSE06_eV": 5.71}]}}, "states": [{"method": "HSE06", "charge": 6, "stable_for_fermi_levels_eV": null, "net_spin_μB": 0, "structure": "One F lies on a 3-fold site of O, with 1 Si at 1.67 Å and 2 Zr at 2.29 to 2.56 Å. One N lies between the sites, with 3 O at 1.38 to 1.45 Å and 1 Zr at 2.83 Å. A 3-fold site of O is empty, 3.16 Å from the F and 1.67 Å from the N. Those two atoms are 4.43 Å apart. Of the host's other atoms, these have drawn together: Si–O from 3.31 to 1.69 Å. Of the host's other atoms, these have drawn apart: O–Zr from 2.28 to 3.38 Å.", "energy_eV": {"HSE06": -61.556}, "of_which_Kumagai_Oba_correction_eV": 4.177}, {"method": "HSE06", "charge": 5, "stable_for_fermi_levels_eV": [0.0, 0.89], "net_spin_μB": 1, "structure": "One F lies on a 3-fold site of O, with 1 Si at 1.67 Å and 2 Zr at 2.35 to 2.54 Å. One N lies between the sites, with 2 O at 1.35 to 1.38 Å. A 3-fold site of O is empty, 3.14 Å from the F and 1.62 Å from the N. Those two atoms are 4.54 Å apart. Of the host's other atoms, these have drawn together: Si–O from 3.31 to 1.68 Å. Of the host's other atoms, these have drawn apart: O–Zr from 2.28 to 3.31 Å. Its largest moments, in μB, are 0.71 on N and 0.14 on O.", "energy_eV": {"HSE06": -61.689}, "of_which_Kumagai_Oba_correction_eV": 2.903, "nearest_atoms": ["F 1.46 1.89 -0.89", "N -0.81 -1.67 0.78", "O -1.64 -1.52 1.83", "O -0.69 -3.04 0.63", "Si 1.44 3.24 -1.88", "O 0.22 -0.25 -2.04", "Zr 1.65 -0.37 -0.29", "O 1.44 4.30 -0.70", "Zr -1.99 -0.18 -1.95", "O -3.11 -0.16 0.13", "Si -2.07 -3.47 -0.41", "Si -2.64 -0.08 1.63", "O 1.57 -1.46 1.61", "O 1.37 0.95 1.46", "Zr 1.44 3.19 1.29", "O -2.05 -2.25 -1.45", "O 2.66 3.12 -2.90", "O 0.21 3.12 -2.89", "O -1.69 1.01 2.27", "O -1.79 1.81 -1.35", "O 2.66 -0.25 -2.20", "O 1.51 -2.36 -0.70", "O 3.48 3.06 0.74", "O -0.60 3.10 0.75", "O -3.09 -3.56 0.81", "O -3.59 -0.39 2.98"], "next_state_found": {"method": "HSE06", "higher_by_eV": {"HSE06": 0.23}, "net_spin_μB": 1, "structure": "One F lies on a 3-fold site of O, with 1 Si at 1.68 Å and 2 Zr at 2.29 to 2.69 Å. One N lies between the sites, with 2 O at 1.35 to 1.38 Å. A 3-fold site of O is empty, 2.62 Å from the F and 1.62 Å from the N. Those two atoms are 4.07 Å apart. Of the host's other atoms, these have drawn together: Si–O from 3.31 to 1.68 Å. Of the host's other atoms, these have drawn apart: O–Zr from 2.28 to 3.32 Å. Its largest moments, in μB, are 0.71 on N and 0.14 on O."}}, {"method": "HSE06", "charge": 4, "stable_for_fermi_levels_eV": null, "net_spin_μB": 0, "structure": "One O lies between the sites, with 1 N at 1.21 Å, 2 Zr at 2.30 to 2.77 Å, 5 O at 2.46 to 2.71 Å and 2 Si at 2.61 to 2.85 Å. One F lies on a 3-fold site of O, with 1 Si at 1.67 Å and 2 Zr at 2.34 to 2.51 Å. One N lies 0.60 Å from a 3-fold site of O, with 1 O at 1.21 Å, 1 Si at 1.86 Å and 1 Zr at 2.27 Å. A 3-fold site of O is empty, 1.20 Å from the O, 3.15 Å from the F and 2.33 Å from the N. Of the host's other atoms, these have drawn together: Si–O from 3.31 to 1.73 Å. Of the host's other atoms, these have drawn apart: O–Zr from 2.28 to 3.13 Å.", "energy_eV": {"HSE06": -60.38}, "of_which_Kumagai_Oba_correction_eV": 1.84}, {"method": "HSE06", "charge": 3, "stable_for_fermi_levels_eV": null, "net_spin_μB": 1, "structure": "One F lies on a 3-fold site of O, with 1 Si at 1.68 Å and 2 Zr at 2.42 to 2.59 Å. One N lies 0.90 Å from a 3-fold site of O, with 1 O at 1.39 Å, 1 Si at 1.85 Å and 1 Zr at 2.21 Å. Those two atoms are 2.80 Å apart. Its largest moments, in μB, are 0.79 on N.", "energy_eV": {"HSE06": -59.832}, "of_which_Kumagai_Oba_correction_eV": 1.106}, {"method": "HSE06", "charge": 2, "stable_for_fermi_levels_eV": [0.89, 1.14], "net_spin_μB": 0, "structure": "One F lies on a 3-fold site of O, with 1 Si at 1.66 Å and 2 Zr at 2.30 to 2.60 Å. One N lies 0.50 Å from a 3-fold site of O, with 1 O at 1.50 Å, 1 Si at 1.77 Å and 2 Zr at 2.30 to 2.31 Å. Those two atoms are 2.96 Å apart. Of the host's other atoms, these have drawn apart: O–Zr from 2.28 to 3.23 Å.", "energy_eV": {"HSE06": -59.005}, "of_which_Kumagai_Oba_correction_eV": 0.484, "nearest_atoms": ["F -1.11 -0.38 0.89", "N 1.11 0.38 -0.89", "O 1.73 -0.74 -1.67", "Si -1.04 0.98 1.84", "Si 2.35 0.79 0.30", "Zr -1.12 -2.61 0.31", "Zr -1.08 0.90 -1.37", "Zr 2.30 1.02 -2.76", "O -0.95 2.00 0.60", "O 3.54 0.94 -0.79", "O 0.14 0.93 -3.18", "O -1.10 -1.24 -1.57", "O -2.28 0.94 2.84", "O 0.17 0.86 2.86", "O -2.30 -2.46 2.19", "O 0.11 -2.44 2.23", "O 2.36 -0.37 1.43", "Si 2.12 -2.30 -1.07", "O -3.12 0.84 -0.80", "O 2.17 2.05 1.29"], "next_state_found": {"method": "HSE06", "higher_by_eV": {"HSE06": 0.1}, "net_spin_μB": 0, "structure": "One F lies 0.37 Å from a 3-fold site of O, with 1 Si at 1.65 Å and 2 Zr at 2.43 to 2.69 Å. One N lies 0.61 Å from a 3-fold site of O, with 1 O at 1.49 Å, 1 Si at 1.72 Å and 2 Zr at 2.29 to 2.33 Å. Those two atoms are 2.79 Å apart."}}, {"method": "HSE06", "charge": 1, "stable_for_fermi_levels_eV": [1.14, 2.08], "net_spin_μB": 1, "structure": "One F lies on a 3-fold site of O, with 1 Si at 1.65 Å and 2 Zr at 2.35 to 2.61 Å. One N lies on a 3-fold site of O, with 1 Si at 1.74 Å and 2 Zr at 2.22 to 2.30 Å. Those two atoms are 2.61 Å apart. Its largest moments, in μB, are 0.87 on N.", "energy_eV": {"HSE06": -57.868}, "of_which_Kumagai_Oba_correction_eV": 0.123, "nearest_atoms": ["F 0.00 0.44 1.23", "N 0.00 -0.44 -1.23", "Si 0.00 1.80 2.17", "Si 0.00 -1.71 -2.41", "Zr 0.00 1.77 -1.01", "Zr 0.00 -1.83 0.60", "O 0.00 2.84 0.96", "O 0.00 -2.94 -1.34", "O 1.23 1.70 3.17", "O -1.23 1.70 3.18", "O -1.21 -1.68 2.48", "O 1.21 -1.68 2.48", "O -2.07 -1.66 0.15", "O 2.07 -1.67 0.15", "O 1.22 -1.69 -3.48", "O -1.22 -1.69 -3.48", "O 2.05 1.61 -0.48", "O -2.05 1.62 -0.48", "O 1.21 1.68 -2.85", "O -1.21 1.68 -2.85"], "next_state_found": {"method": "HSE06", "higher_by_eV": {"HSE06": 0.14}, "net_spin_μB": 1, "structure": "One F lies on a 3-fold site of O, with 1 Si at 1.66 Å and 2 Zr at 2.27 to 2.65 Å. One N lies on a 3-fold site of O, with 1 Si at 1.69 Å and 2 Zr at 2.24 to 2.27 Å. Those two atoms are 2.50 Å apart. Its largest moments, in μB, are 0.85 on N."}}, {"method": "HSE06", "charge": 0, "stable_for_fermi_levels_eV": [2.08, 5.81], "net_spin_μB": 0, "structure": "One F lies on a 3-fold site of O, with 1 Si at 1.70 Å and 2 Zr at 2.25 to 2.60 Å. One N lies on a 3-fold site of O, with 1 Si at 1.63 Å and 2 Zr at 2.08 to 2.13 Å. Those two atoms are 2.51 Å apart.", "energy_eV": {"HSE06": -55.785}, "of_which_Kumagai_Oba_correction_eV": 0, "nearest_atoms": ["F 0.00 -1.24 0.17", "N 0.00 1.24 -0.17", "Si 0.00 0.20 1.08", "Zr 0.00 3.29 -0.50", "Zr 0.00 0.17 -2.02", "Zr 0.00 -3.40 -0.48", "O 0.00 2.18 -2.49", "O 0.00 -2.04 -2.30", "O 1.22 0.05 2.13", "O -1.22 0.05 2.13", "O 1.21 -3.30 1.43", "O -1.21 -3.30 1.42", "O -2.10 -0.01 -1.57", "O 2.09 -0.01 -1.57", "O -1.22 3.36 1.45", "O 1.22 3.36 1.45"], "next_state_found": {"method": "HSE06", "higher_by_eV": {"HSE06": 0.16}, "net_spin_μB": 0, "structure": "One F lies on a 3-fold site of O, with 1 Si at 1.65 Å and 2 Zr at 2.32 to 2.56 Å. One N lies on a 3-fold site of O, with 1 Si at 1.67 Å and 2 Zr at 2.05 to 2.16 Å. Those two atoms are 2.60 Å apart."}}, {"method": "HSE06", "charge": -1, "stable_for_fermi_levels_eV": null, "net_spin_μB": 1, "structure": "One F lies on a 3-fold site of O, with 1 Si at 1.67 Å and 2 Zr at 2.27 to 2.58 Å. One N lies on a 3-fold site of O, with 1 Si at 1.63 Å and 2 Zr at 2.06 to 2.15 Å. Those two atoms are 2.47 Å apart. Its largest moments, in μB, are 0.72 on Zr.", "energy_eV": {"HSE06": -49.726}, "of_which_Kumagai_Oba_correction_eV": 0.105}, {"method": "HSE06", "charge": -2, "stable_for_fermi_levels_eV": [5.81, 6.45], "net_spin_μB": 0, "structure": "One Si lies between the sites, with 3 O at 1.64 to 1.66 Å and 1 Si at 2.32 Å. One F lies on a 3-fold site of O, with 2 Zr at 2.10 to 2.18 Å and 2 O at 2.40 to 2.46 Å. One N lies on a 3-fold site of O, with 1 Si at 1.66 Å and 2 Zr at 2.03 to 2.14 Å. A 4-fold site of Si is empty, 1.06 Å from the Si, 1.75 Å from the F and 3.54 Å from the N.", "energy_eV": {"HSE06": -44.161}, "of_which_Kumagai_Oba_correction_eV": 0.456, "nearest_atoms": ["Si -0.29 1.87 0.53", "F -0.35 -0.36 -1.10", "N 0.93 -2.40 0.46", "O -0.29 2.10 -1.09", "Si -0.28 -2.39 1.59", "O 0.92 0.98 1.25", "O -1.51 0.98 1.25", "Zr 2.92 -2.40 0.10", "Zr -0.24 -2.44 -1.34", "Zr -0.30 0.89 -2.88", "Si -0.29 3.97 1.51", "O -0.28 -1.19 -3.35", "O -1.56 -2.40 0.56", "O 1.81 -2.41 -1.89", "O -0.30 2.99 2.90", "O -2.39 0.88 -2.48", "O -0.32 -3.62 2.69", "Zr -0.29 0.86 3.19", "O 1.80 0.87 -2.48", "O -0.32 -1.21 2.73", "O 0.98 4.43 0.49", "O -1.56 4.43 0.49", "O -0.32 -4.55 -1.00", "O 3.04 -1.18 2.05", "O 3.04 -3.64 2.05", "O -2.39 -2.43 -1.80"], "next_state_found": {"method": "HSE06", "higher_by_eV": {"HSE06": 0.05}, "net_spin_μB": 0, "structure": "One Si lies between the sites, with 3 O at 1.63 to 1.67 Å and 1 Si at 2.31 Å. One F lies on a 3-fold site of O, with 2 Zr at 2.05 to 2.27 Å and 2 O at 2.42 to 2.53 Å. One N lies on a 3-fold site of O, with 1 Si at 1.65 Å and 2 Zr at 2.03 to 2.13 Å. A 4-fold site of Si is empty, 1.06 Å from the Si, 1.76 Å from the F and 3.35 Å from the N."}}], "search": {"charges_tried": [-4, -3, -2, -1, 0, 1, 2, 3, 4, 5, 6, 7, 8], "r2SCAN_relaxations_in_the_small_cell": 773, "r2SCAN_relaxations_in_the_main_cell": 94, "HSE06_relaxations": 47}, "host_crystal": {"lattice": "relaxed in r²SCAN", "primitive_cell_Å": ["3.3118 3.3118 2.9941", "-3.3118 -3.3118 2.9941", "3.3118 -3.3118 -2.9941"], "atoms_Å": ["Zr 0.0000 -1.6559 0.7485", "Zr 3.3118 -1.6559 2.2456", "Si 3.3118 -1.6559 -0.7485", "Si 0.0000 -1.6559 3.7426", "O 3.3118 -2.8747 -1.8211", "O 0.0000 -0.4371 4.8152", "O 1.2188 -1.6559 2.6700", "O 2.0930 -1.6559 0.3241", "O 0.0000 -3.7489 1.1729", "O 3.3118 0.4371 1.8211", "O -1.2188 -1.6559 2.6700", "O 4.5306 -1.6559 0.3241"], "static_permittivity_in_r2SCAN_xx_yy_zz": [12.6, 12.6, 11.9], "supercells": {"small": {"atoms": 96, "nearest_image_Å": 11.1}, "main": {"atoms": 180, "nearest_image_Å": 13.8, "matrix": [[-3, -2, -2], [2, 0, -1], [0, -1, 2]], "k_point": [0.23, -0.23, -0.25]}, "large": {"atoms": 360, "nearest_image_Å": 16}}}, "notes_on_the_results": {"notes_with_values_in_HSE06_unless_they_name_another_method": ["F_O–N_O(+5) has a charge correction of 2.9 eV, so its energy is less sure.", "F_O–N_O(+5) fits a point charge poorly, so its correction may be off by 0.2 eV, by a rough estimate.", "F_O–N_O(-2) has more of the host's atoms off their sites than at 0, so its further carriers may be held by the rearranged host as much as by the defect.", "F_O–N_O(+5) has a state in which atoms of the host have joined or left their sites, which isn't counted, whether the host or a guest holds the further holes. It would lie under the less positive charges for a Fermi level below 1.33 eV. The state that is given lies 1.49 eV above it.", "F_O–N_O(+6) has a state in which atoms of the host have joined or left their sites, which isn't counted, whether the host or a guest holds the further holes. It would lie under the less positive charges for a Fermi level below 1.13 eV.", "F_O(-1) has more of the host's atoms off their sites than at +1, so its further carriers may be held by the rearranged host as much as by the defect.", "N_O(+5) is metastable: in r²SCAN the same atoms are 1.26 eV lower as another defect, which isn't counted and wasn't itself searched. There: One N lies 0.60 Å from a 4-fold site of Si, with 2 O at 1.26 to 1.27 Å and 1 Zr at 2.84 Å. One Si lies between the sites, with 4 O at 1.59 to 1.68 Å. A 3-fold site of O is empty, 1.59 Å from the N and 3.21 Å from the Si. Those two atoms are 3.16 Å apart. Of the host's other atoms, these have drawn together: Si–O from 3.31 to 1.70 Å. Of the host's other atoms, these have drawn apart: Si–O from 1.62 to 2.77 Å and O–Zr from 2.28 to 3.14 Å.", "N_O(+5) has a charge correction of 2.9 eV, so its energy is less sure.", "N_O(+5) fits a point charge poorly, so its correction may be off by 0.2 eV, by a rough estimate.", "N_O(+3) has a state in which atoms of the host have joined or left their sites, which isn't counted, whether the host or a guest holds the further holes. It would lie under the less positive charges for a Fermi level below 1.52 eV.", "N_O(+4) has a state in which atoms of the host have joined or left their sites, which isn't counted, whether the host or a guest holds the further holes. It would lie under the less positive charges for a Fermi level below 1.59 eV. The state that is given lies 1.59 eV above it.", "N_O(+5) has a state in which atoms of the host have joined or left their sites, which isn't counted, whether the host or a guest holds the further holes. It would lie under the less positive charges for a Fermi level below 1.37 eV. The state that is given lies 1.36 eV above it.", "In HSE06 the host traps an electron by itself, 0.09 eV from the band's edge, so a further one that a defect holds no more than 0.05 eV deeper isn't counted."]}, "run_times": ["search of many r²SCAN relaxations, four at a time, in the small cell, 16 runs (96 atoms): 1,001 to 2,282 s each on 16 vCPUs (AMD EPYC).", "r²SCAN relaxation, in the main cell, 103 runs: 53 to 424 s each on 8 vCPUs (AMD EPYC, Intel Xeon).", "HSE06 band edges, in the primitive cell (12 atoms): 13 s on 32 vCPUs (AMD EPYC).", "r²SCAN band edges, in the primitive cell, 2 runs (12 atoms): 6 to 14 s each on 32 vCPUs (AMD EPYC).", "HSE06 relaxation, in the main cell, 48 runs: 6 to 22 s each on one H100.", "r²SCAN relaxation, in the large cell, 7 runs: 5 to 11 s each on one H100.", "PBE0 relaxation, in the main cell, 7 runs: 6 to 9 s each on one H100.", "PBE0 band edges, in the primitive cell (12 atoms): 22 s on 32 vCPUs (AMD EPYC)."]}